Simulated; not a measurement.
{"material": "amorphous Si₇₈Sr₂₂ oxynitride with 18% N", "family": "silicate, aluminate and oxynitride glasses", "design": {"Al": 0, "Mg": 0, "Sr": 22, "La": 0, "Y": 0, "Sc": 0, "Ta": 0, "Ti": 0, "nitrogen": 18}, "nominal_atomic_percent": {"Si": 29.62, "Sr": 8.36, "O": 50.86, "N": 11.16}, "method": "A learned potential (a NEP fitted to r²SCAN) cooled 16 melts of about 398 atoms from 4034 K at 7 K/ps in LAMMPS. Anions were kept from pairing in the melts, and any percentage of N in the name is of the anions. The densities and neighbours are the potential's, at 300 K, over the 16 that stayed amorphous. The mean coordination counts the anions around a cation, which lie within 2.1 Å of Si and 3.3 Å of Sr, or 0.1 Å more for nitrogen. The neighbours are counted in the same way. The rest are means over small cells, which the potential quenched faster. r²SCAN in the DFT code relaxed the atoms without spin, in a cell whose volume the potential had set, and HSE06 was run on the result. A gap lies between a cell's highest filled and lowest empty levels at Γ, so tail and defect states count. The formation energy is from the elements' crystals and O₂ and N₂ molecules, with no correction. The quench is many orders of magnitude faster than any real melt's, and the glass has no hydrogen or pores, so a deposited film may be denser or lighter. This composition may crystallise, unmix or lose nitrogen when it is really melted.", "check_against_measurements": {"summary": "This method's density was compared with 56 measurements on bulk silicate, aluminate and oxynitride glasses, of which 23 were new after the potential's last refit. It was 4% low on average and 11% low at worst, in the only glass with Ta, and a change between two glasses was off by 3.7% (root mean square). Only one glass had Ti, and every one with nitrogen also had Mg, Sr, Sc, Y or La. The number density is the same quantity over the known mean mass, so it has the same errors. No deposited film was compared, and nor was any gap, formation energy or coordination number.", "properties": {"density": {"bar": "met", "least_change_taken_as_resolved": "8%"}, "number density": {"bar": "met", "least_change_taken_as_resolved": "8%"}}}, "density_g_per_cm3": {"mean": 2.943, "standard_error": 0.01}, "atoms_per_nm3": {"mean": 69.93, "standard_error": 0.249}, "mean_coordination": {"mean": 4.619, "standard_error": 0.012}, "formation_energy_ev_per_atom": {"mean": -2.639, "standard_error": 0.018}, "r2scan_gap_ev": {"mean": 3.659, "standard_error": 0.067}, "hse06_gap_ev": {"mean": 4.579, "standard_error": 0.069}, "each_glass_density_g_per_cm3": [2.963, 3.015, 2.93, 2.937, 2.936, 2.993, 2.848, 2.961, 2.923, 2.943, 2.969, 2.975, 2.879, 2.91, 2.974, 2.925], "neighbours": {"Si": {"O": {"number": 3.066, "distance_angstrom": 1.642}, "N": {"number": 0.941, "distance_angstrom": 1.713}}, "Sr": {"O": {"number": 5.665, "distance_angstrom": 2.701}, "N": {"number": 1.124, "distance_angstrom": 2.789}}}, "small_cells": {"asked": 6, "relaxed": 6, "with_hse06": 6, "whose_relaxation_ended_early": 0, "with_crystalline_order": 0}, "run_times": ["a learned potential's quench at 7 K/ps in LAMMPS, 4 melts to a run, 4 runs (395 to 398 atoms): 3,407 to 3,484 s each on 4 vCPUs (AMD EPYC).", "a learned potential's quench of 6 small cells in LAMMPS (84 atoms): 216 s on 4 vCPUs (AMD EPYC).", "r²SCAN relaxation, 6 runs (77 to 84 atoms): 22 to 93 s each on 16 vCPUs (AMD EPYC, Intel Xeon).", "r²SCAN single point, 6 runs (77 to 84 atoms): 6 to 8 s each on 16 vCPUs (AMD EPYC, Intel Xeon).", "HSE06 single point, 6 runs (77 to 84 atoms): 11 to 15 s each on 16 vCPUs (AMD EPYC)."]}